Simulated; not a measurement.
{"material": "amorphous Mg₀.₇B₀.₃O₁.₁₅ on monolayer WS₂", "family": "amorphous insulators on monolayer channels", "design": {"channel": "WS2", "host": "Mg", "guest": "B", "share": 0.3, "nitrogen": 0}, "what": "one periodic stack of amorphous Mg₀.₇B₀.₃O₁.₁₅ and monolayer WS₂, with two interfaces", "formula": "Mg47W12B20H8O81S24", "method": "A stack is periodic, with one perfect trigonal prismatic sheet of 12 formula units between the two faces of a film of the insulator. The film was melted and quenched alone by the learned potential PET-MAD, with every mass set to 25 u, and four hydrogens on each face, which extra anions balance (two H₂O in an oxide). Restraints kept it within 21 Å, the anions apart, and each hydrogen on an anion near its face. That potential, with D3's dispersion, laid the sheet on the film and set the stack's height. Then r²SCAN+rVV10 relaxed its atoms for up to about eight steps at Γ, and r²SCAN at one other k-point lined up the sheet and the film's middle by the potentials at their atoms. The insulator's edges are medians over 6 cells of the glass alone, which PET-MAD quenched and r²SCAN relaxed. They are from PBE0 with 1/ε∞ of exact exchange, in one snapshot of PET-MAD's zero-point and 300 K vibrations. The sheet is cut from the 2H crystal, as r²SCAN+rVV10 relaxes that. Its edges are the free sheet's in HSE06, each moved as spin–orbit coupling moves r²SCAN's. The code is our DFT code, but for the crystal, the spin–orbit shifts and the glass's ε∞, which are VASP's.", "check_against_measurements": {"summary": "This method failed its check, against 20 barriers for holes by photoemission on MoS₂ and WS₂ of one or more layers. A change of insulator was 1.31 eV off (root mean square), where 0.5 was allowed and predicting no change gives 1.28. The values were 1.0 eV off, and the worst, one each of TiO₂ and ZnO, 2.5 eV. Three changes of channel on silica were 0.95 eV off, against 0.57. Six conduction edges by internal photoemission were from 0.4 eV too low to 1.4 eV too high. These figures are from before hydrogen was tethered to the anions in the melt. The channel's gap, which the barrier for electrons subtracts, is unchecked, as are the density, the permittivity and the bonds.", "properties": {}}, "caveats": ["The barriers rest on the dipoles of the film's faces, which the potential and the assumed amount of hydrogen set, and the standard errors leave that out. The potential feels no long-range field, and nothing keeps a film unpolarised. So a stack's barriers are for the film's middle, between faces whose own can differ by 2 eV. An insulator that is grown on a sheet may meet it quite differently, and its screening of the sheet's gap isn't included.", "A stack has a gap if r²SCAN gives it over 0.3 eV at its one k-point. The others are averaged in, and the mean is unsound if they are the majority.", "By our own rule, a cell is partly crystallised if its cations' strongest Bragg peak is over half a perfect crystal's. Glassy ones have 0.15 to 0.4 of it, and some lie between.", "The hybrid's gaps of these glasses can miss those of real films by about 2 eV either way. Silica's is 9.9 eV against a measured 8.9 (Afanas'ev and Stesmans, 2000).", "The quick quench leaves defects in some films, such as molecules of water, or silicon with under four anions."], "this_stack": {"electron_barrier_ev": 3.267, "hole_barrier_ev": 1.688, "r2scan_gap_at_one_k_point_ev": 1.888}, "mean_of_all_stacks": {"electron_barrier_ev": 3.022, "hole_barrier_ev": 1.932, "percent_with_a_gap": 100.0}, "partly_crystallised": false, "strongest_bragg_peak_of_the_cations": 0.183, "closest_pair_across_without_hydrogen": {"atoms": "S–O", "angstrom": 3.09}, "hydrogens_on_no_anion": 0, "quench_ps": 15.3, "structure_from_learned_potential": {"lattice_angstrom": [[10.97, 0.0, 0.0], [-5.485, 9.5, 0.0], [0.0, 0.0, 25.096]], "sites_fractional": [["W", 0.1652, 0.6643, 0.0677], ["S", 0.8309, 0.3314, 0.0048], ["S", 0.8308, 0.331, 0.1293], ["W", 0.3311, 0.9978, 0.0668], ["S", 0.998, 0.6642, 0.0059], ["S", 0.9977, 0.6651, 0.1293], ["W", 0.1647, 0.1638, 0.0658], ["S", 0.8313, 0.8307, 0.0047], ["S", 0.8313, 0.8313, 0.1289], ["W", 0.3311, 0.4975, 0.0669], ["S", 0.9973, 0.1646, 0.004], ["S", 0.9972, 0.1633, 0.1273], ["W", 0.4983, 0.8314, 0.0669], ["S", 0.1647, 0.4985, 0.0049], ["S", 0.165, 0.4972, 0.1296], ["W", 0.4976, 0.331, 0.0663], ["S", 0.1649, 0.9969, 0.0041], ["S", 0.1648, 0.9988, 0.129], ["W", 0.6645, 0.6648, 0.0666], ["S", 0.3317, 0.3321, 0.0038], ["S", 0.3303, 0.3296, 0.1281], ["W", 0.8302, 0.9971, 0.0664], ["S", 0.4978, 0.6642, 0.0044], ["S", 0.498, 0.6646, 0.1288], ["W", 0.6643, 0.1643, 0.0669], ["S", 0.3314, 0.8306, 0.005], ["S", 0.3317, 0.8319, 0.1293], ["W", 0.8304, 0.4971, 0.0672], ["S", 0.4979, 0.1645, 0.0044], ["S", 0.4973, 0.1652, 0.1288], ["W", 0.9984, 0.8321, 0.0669], ["S", 0.6651, 0.4982, 0.0044], ["S", 0.6631, 0.4984, 0.1285], ["W", 0.9977, 0.3315, 0.0668], ["S", 0.6642, 0.9978, 0.0043], ["S", 0.6648, 0.998, 0.1291], ["O", 0.7093, 0.6565, 0.755], ["Mg", 0.2264, 0.4421, 0.2683], ["Mg", 0.2164, 0.9576, 0.6642], ["O", 0.5582, 0.3957, 0.3398], ["B", 0.2357, 0.1384, 0.5867], ["Mg", 0.3281, 0.1387, 0.4742], ["O", 0.5433, 0.1252, 0.3559], ["O", 0.2288, 0.0475, 0.8457], ["O", 0.501, 0.7459, 0.6009], ["Mg", 0.5168, 0.1357, 0.6187], ["B", 0.8337, 0.3452, 0.5751], ["Mg", 0.6078, 0.2572, 0.5178], ["Mg", 0.7168, 0.5657, 0.8231], ["O", 0.7287, 0.6905, 0.8809], ["B", 0.9462, 0.9257, 0.6543], ["Mg", 0.6126, 0.8791, 0.4031], ["O", 0.3277, 0.1257, 0.7316], ["O", 0.3346, 0.1588, 0.291], ["B", 0.9214, 0.467, 0.8065], ["O", 0.2637, 0.1972, 0.4116], ["Mg", 0.7852, 0.0918, 0.6513], ["O", 0.3516, 0.9457, 0.2806], ["Mg", 0.6672, 0.6121, 0.3433], ["B", 0.6342, 0.181, 0.4028], ["O", 0.4067, 0.4693, 0.2382], ["O", 0.6111, 0.5526, 0.6287], ["B", 0.2742, 0.0106, 0.2894], ["Mg", 0.6734, 0.5675, 0.5535], ["O", 0.7387, 0.5145, 0.4931], ["Mg", 0.4722, 0.3501, 0.2657], ["O", 0.3526, 0.4975, 0.6729], ["O", 0.9536, 0.5085, 0.5806], ["O", 0.1235, 0.4551, 0.6573], ["O", 0.8915, 0.7819, 0.6525], ["Mg", 0.5312, 0.5449, 0.7049], ["O", 0.0382, 0.4618, 0.7913], ["O", 0.3073, 0.726, 0.7194], ["Mg", 0.5064, 0.8897, 0.5508], ["O", 0.1878, 0.8009, 0.6038], ["O", 0.3219, 0.6399, 0.295], ["O", 0.3263, 0.7569, 0.5109], ["Mg", 0.9563, 0.505, 0.3825], ["B", 0.2149, 0.4343, 0.6878], ["Mg", 0.8035, 0.1377, 0.4878], ["O", 0.1348, 0.9417, 0.3031], ["O", 0.0097, 0.9002, 0.4286], ["O", 0.2155, 0.7777, 0.7927], ["Mg", 0.6877, 0.4339, 0.6544], ["Mg", 0.4694, 0.8033, 0.6716], ["O", 0.772, 0.7824, 0.5408], ["Mg", 0.4154, 0.2025, 0.3687], ["O", 0.882, 0.2647, 0.607], ["B", 0.8565, 0.7682, 0.8932], ["B", 0.3405, 0.4431, 0.8419], ["Mg", 0.8385, 0.1718, 0.3546], ["Mg", 0.9801, 0.2586, 0.7698], ["O", 0.2358, 0.9307, 0.4585], ["Mg", 0.1002, 0.3825, 0.4674], ["O", 0.0223, 0.2716, 0.3999], ["O", 0.7318, 0.1665, 0.2843], ["O", 0.9949, 0.1639, 0.4942], ["Mg", 0.3591, 0.4359, 0.3919], ["O", 0.9081, 0.5856, 0.8081], ["B", 0.0918, 0.3495, 0.355], ["Mg", 0.0571, 0.1088, 0.4204], ["O", 0.4502, 0.305, 0.5194], ["Mg", 0.5462, 0.9876, 0.3087], ["O", 0.8342, 0.2118, 0.7161], ["O", 0.5687, 0.1656, 0.7978], ["B", 0.8256, 0.9281, 0.331], ["Mg", 0.1714, 0.1677, 0.7261], ["O", 0.4339, 0.809, 0.3611], ["Mg", 0.9183, 0.6934, 0.7358], ["O", 0.5015, 0.4516, 0.4411], ["Mg", 0.4088, 0.533, 0.598], ["B", 0.6655, 0.2893, 0.8209], ["O", 0.3304, 0.3261, 0.8503], ["Mg", 0.2103, 0.6875, 0.4368], ["O", 0.6149, 0.7615, 0.7013], ["B", 0.2175, 0.7703, 0.7385], ["O", 0.8084, 0.3324, 0.8178], ["Mg", 0.3693, 0.6041, 0.4984], ["Mg", 0.6658, 0.4278, 0.419], ["Mg", 0.267, 0.9088, 0.537], ["Mg", 0.4216, 0.2303, 0.8132], ["O", 0.8183, 0.6096, 0.388], ["B", 0.4505, 0.2474, 0.7182], ["O", 0.6963, 0.9499, 0.5232], ["B", 0.4194, 0.6863, 0.3354], ["Mg", 0.9995, 0.0475, 0.5518], ["O", 0.0337, 0.513, 0.4539], ["Mg", 0.991, 0.7964, 0.3555], ["O", 0.0324, 0.4113, 0.3265], ["Mg", 0.251, 0.7655, 0.3181], ["O", 0.1083, 0.7041, 0.3699], ["Mg", 0.6976, 0.7718, 0.6211], ["O", 0.8207, 0.8038, 0.3228], ["O", 0.6165, 0.3706, 0.842], ["Mg", 0.1834, 0.6322, 0.5706], ["O", 0.6966, 0.3268, 0.5944], ["O", 0.8701, 0.5286, 0.6875], ["O", 0.209, 0.3447, 0.3366], ["O", 0.2232, 0.4823, 0.5504], ["O", 0.4742, 0.3678, 0.7432], ["O", 0.113, 0.2426, 0.2438], ["O", 0.1512, 0.7113, 0.8951], ["O", 0.4798, 0.0527, 0.5473], ["B", 0.7185, 0.8431, 0.506], ["O", 0.9806, 0.8604, 0.7862], ["O", 0.5571, 0.2183, 0.4407], ["O", 0.6972, 0.8013, 0.4536], ["O", 0.1661, 0.3427, 0.7304], ["Mg", 0.676, 0.3039, 0.3116], ["O", 0.6516, 0.3738, 0.2437], ["O", 0.0184, 0.7483, 0.4928], ["O", 0.1222, 0.7846, 0.7077], ["O", 0.4906, 0.5363, 0.5265], ["O", 0.3503, 0.5603, 0.8321], ["O", 0.7656, 0.3204, 0.3828], ["O", 0.328, 0.1294, 0.6207], ["B", 0.4788, 0.4266, 0.4938], ["O", 0.0689, 0.0103, 0.6786], ["Mg", 0.8295, 0.7117, 0.4569], ["O", 0.0254, 0.0988, 0.786], ["O", 0.5563, 0.249, 0.688], ["O", 0.2792, 0.5328, 0.4327], ["B", 0.0918, 0.8617, 0.4595], ["Mg", 0.9191, 0.5313, 0.5041], ["Mg", 0.6313, 0.1381, 0.7278], ["B", 0.9401, 0.9562, 0.778], ["Mg", 0.9284, 0.3897, 0.675], ["O", 0.1863, 0.0491, 0.5419], ["B", 0.7113, 0.779, 0.7394], ["Mg", 0.0856, 0.3313, 0.5924], ["O", 0.814, 0.305, 0.5197], ["O", 0.8056, 0.9125, 0.7564], ["O", 0.1622, 0.2071, 0.5971], ["Mg", 0.1337, 0.1351, 0.3025], ["Mg", 0.0018, 0.6752, 0.6358], ["O", 0.988, 0.8364, 0.8993], ["O", 0.8694, 0.9774, 0.6267], ["O", 0.5768, 0.0129, 0.6627], ["Mg", 0.0871, 0.8054, 0.8365], ["O", 0.7072, 0.9426, 0.3336], ["O", 0.4973, 0.6286, 0.3517], ["O", 0.6912, 0.0894, 0.4206], ["Mg", 0.236, 0.609, 0.7892], ["O", 0.9511, 0.0516, 0.3432], ["H", 0.7873, 0.1798, 0.253], ["H", 0.4731, 0.5649, 0.2293], ["H", 0.681, 0.3555, 0.2103], ["H", 0.0826, 0.2084, 0.2084], ["H", 0.2454, 0.7318, 0.9032], ["H", 0.1578, 0.0659, 0.8291], ["H", 0.1056, 0.6994, 0.9295], ["H", 0.2206, 0.0635, 0.8832]]}, "structure_after_r2scan": {"lattice_angstrom": [[10.97, 0.0, 0.0], [-5.485, 9.5, 0.0], [0.0, 0.0, 25.096]], "sites_fractional": [["W", 0.1309, 0.6592, 0.0694], ["S", 0.7974, 0.326, 0.006], ["S", 0.7973, 0.3253, 0.1306], ["W", 0.297, 0.9928, 0.0687], ["S", 0.9635, 0.6587, 0.0073], ["S", 0.963, 0.6591, 0.1315], ["W", 0.1307, 0.1592, 0.068], ["S", 0.7975, 0.8265, 0.0058], ["S", 0.7966, 0.8259, 0.131], ["W", 0.2976, 0.4925, 0.0686], ["S", 0.9636, 0.1594, 0.0057], ["S", 0.9638, 0.1586, 0.1308], ["W", 0.4639, 0.8261, 0.0685], ["S", 0.1309, 0.4929, 0.0064], ["S", 0.1312, 0.492, 0.1316], ["W", 0.4637, 0.3263, 0.068], ["S", 0.1305, 0.9921, 0.0057], ["S", 0.1304, 0.9931, 0.1312], ["W", 0.6304, 0.6597, 0.0679], ["S", 0.2971, 0.3263, 0.0054], ["S", 0.2968, 0.325, 0.1306], ["W", 0.7968, 0.9925, 0.0683], ["S", 0.4633, 0.6594, 0.0057], ["S", 0.4643, 0.6599, 0.1308], ["W", 0.6301, 0.159, 0.0683], ["S", 0.2971, 0.8259, 0.0065], ["S", 0.2978, 0.8266, 0.1315], ["W", 0.7961, 0.4921, 0.0686], ["S", 0.4634, 0.1589, 0.0057], ["S", 0.4637, 0.16, 0.131], ["W", 0.9637, 0.8264, 0.0686], ["S", 0.6307, 0.4929, 0.0053], ["S", 0.6294, 0.4937, 0.1303], ["W", 0.9643, 0.3258, 0.0686], ["S", 0.6302, 0.9926, 0.0058], ["S", 0.6303, 0.9927, 0.1311], ["O", 0.7232, 0.6721, 0.7476], ["Mg", 0.2402, 0.4487, 0.2748], ["Mg", 0.1936, 0.9345, 0.6554], ["O", 0.5917, 0.4248, 0.3339], ["B", 0.2465, 0.1462, 0.5988], ["Mg", 0.3603, 0.124, 0.4574], ["O", 0.5719, 0.1504, 0.3506], ["O", 0.2108, 0.0162, 0.8551], ["O", 0.4973, 0.7308, 0.5919], ["Mg", 0.5198, 0.1335, 0.6222], ["B", 0.8308, 0.3436, 0.574], ["Mg", 0.6042, 0.2517, 0.5187], ["Mg", 0.6802, 0.5179, 0.8021], ["O", 0.681, 0.6335, 0.8643], ["B", 0.9539, 0.9328, 0.6536], ["Mg", 0.6346, 0.8965, 0.3971], ["O", 0.3582, 0.1775, 0.7493], ["O", 0.364, 0.1777, 0.2863], ["B", 0.9135, 0.4536, 0.7991], ["O", 0.263, 0.1524, 0.3967], ["Mg", 0.786, 0.0895, 0.6467], ["O", 0.39, 0.9702, 0.2717], ["Mg", 0.7006, 0.6391, 0.3388], ["B", 0.6592, 0.1978, 0.3989], ["O", 0.4175, 0.4819, 0.2368], ["O", 0.6171, 0.551, 0.6254], ["B", 0.3109, 0.031, 0.285], ["Mg", 0.6674, 0.5642, 0.5503], ["O", 0.7374, 0.5157, 0.4906], ["Mg", 0.4967, 0.37, 0.2613], ["O", 0.3618, 0.5148, 0.6726], ["O", 0.9473, 0.5019, 0.5785], ["O", 0.1294, 0.4542, 0.6496], ["O", 0.9054, 0.7901, 0.651], ["Mg", 0.5463, 0.5642, 0.6978], ["O", 0.0339, 0.456, 0.7831], ["O", 0.3164, 0.7337, 0.7227], ["Mg", 0.5109, 0.8996, 0.554], ["O", 0.1766, 0.7828, 0.6073], ["O", 0.3349, 0.6549, 0.2943], ["O", 0.3236, 0.7636, 0.5189], ["Mg", 0.9818, 0.5221, 0.3833], ["B", 0.2197, 0.4377, 0.6828], ["Mg", 0.8192, 0.1495, 0.4871], ["O", 0.1753, 0.9502, 0.3038], ["O", 0.0118, 0.9076, 0.437], ["O", 0.2096, 0.759, 0.7985], ["Mg", 0.6825, 0.4254, 0.66], ["Mg", 0.4593, 0.7833, 0.6662], ["O", 0.7732, 0.7885, 0.5375], ["Mg", 0.4461, 0.237, 0.3623], ["O", 0.8812, 0.2613, 0.6035], ["B", 0.8046, 0.7074, 0.8813], ["B", 0.3349, 0.416, 0.8422], ["Mg", 0.8746, 0.1972, 0.3535], ["Mg", 0.9798, 0.2525, 0.7654], ["O", 0.2304, 0.9241, 0.4676], ["Mg", 0.137, 0.4188, 0.4713], ["O", 0.065, 0.2888, 0.41], ["O", 0.7703, 0.1969, 0.2821], ["O", 0.0051, 0.1693, 0.5071], ["Mg", 0.4035, 0.507, 0.3928], ["O", 0.891, 0.5664, 0.8006], ["B", 0.1268, 0.3628, 0.3638], ["Mg", 0.0781, 0.1147, 0.4251], ["O", 0.4312, 0.2761, 0.5114], ["Mg", 0.5813, 0.016, 0.3028], ["O", 0.8356, 0.2045, 0.7115], ["O", 0.5713, 0.1239, 0.8019], ["B", 0.8576, 0.9505, 0.3304], ["Mg", 0.1842, 0.1733, 0.7279], ["O", 0.4641, 0.8419, 0.3528], ["Mg", 0.9265, 0.6998, 0.7316], ["O", 0.4898, 0.4253, 0.4347], ["Mg", 0.3819, 0.4722, 0.5951], ["B", 0.6635, 0.2572, 0.819], ["O", 0.3378, 0.306, 0.8528], ["Mg", 0.2271, 0.7086, 0.4435], ["O", 0.6283, 0.7773, 0.6947], ["B", 0.2249, 0.7751, 0.7439], ["O", 0.8086, 0.3147, 0.8119], ["Mg", 0.3936, 0.6301, 0.5103], ["Mg", 0.6831, 0.4407, 0.4167], ["Mg", 0.2632, 0.9061, 0.5444], ["Mg", 0.412, 0.1805, 0.825], ["O", 0.8369, 0.6291, 0.3888], ["B", 0.4846, 0.268, 0.726], ["O", 0.6965, 0.9564, 0.5202], ["B", 0.4445, 0.7166, 0.3296], ["Mg", 0.9808, 0.0139, 0.5512], ["O", 0.049, 0.5279, 0.4552], ["Mg", 0.0194, 0.8167, 0.3589], ["O", 0.0529, 0.4067, 0.3331], ["Mg", 0.2738, 0.7979, 0.3169], ["O", 0.1334, 0.7211, 0.3717], ["Mg", 0.6959, 0.7708, 0.6163], ["O", 0.8581, 0.8289, 0.3204], ["O", 0.6087, 0.3352, 0.8386], ["Mg", 0.1809, 0.6183, 0.5763], ["O", 0.6935, 0.3234, 0.5957], ["O", 0.8762, 0.53, 0.6844], ["O", 0.2512, 0.3747, 0.3455], ["O", 0.2194, 0.4759, 0.5455], ["O", 0.5496, 0.4114, 0.7345], ["O", 0.1328, 0.2447, 0.2557], ["O", 0.113, 0.6773, 0.8962], ["O", 0.4749, 0.0551, 0.5494], ["B", 0.7182, 0.8499, 0.5029], ["O", 0.9818, 0.8615, 0.7871], ["O", 0.5739, 0.2222, 0.4377], ["O", 0.6976, 0.8061, 0.4509], ["O", 0.1692, 0.3442, 0.725], ["Mg", 0.7064, 0.3284, 0.3087], ["O", 0.6733, 0.3863, 0.2388], ["O", 0.0084, 0.7474, 0.5], ["O", 0.1391, 0.8058, 0.715], ["O", 0.4804, 0.5101, 0.5224], ["O", 0.331, 0.5262, 0.8311], ["O", 0.7884, 0.3425, 0.3822], ["O", 0.3386, 0.1315, 0.6324], ["B", 0.4646, 0.4016, 0.4883], ["O", 0.0735, 0.0204, 0.6794], ["Mg", 0.8311, 0.7182, 0.4583], ["O", 0.0336, 0.1027, 0.7865], ["O", 0.5648, 0.2297, 0.6956], ["O", 0.3176, 0.5811, 0.4384], ["B", 0.0864, 0.861, 0.4681], ["Mg", 0.9176, 0.528, 0.5027], ["Mg", 0.6321, 0.1094, 0.7285], ["B", 0.946, 0.9603, 0.7776], ["Mg", 0.9344, 0.3886, 0.672], ["O", 0.16, 0.0261, 0.5683], ["B", 0.7229, 0.7924, 0.7342], ["Mg", 0.0775, 0.3066, 0.5805], ["O", 0.8086, 0.3054, 0.5179], ["O", 0.8148, 0.9238, 0.7538], ["O", 0.227, 0.2605, 0.6013], ["Mg", 0.1739, 0.1475, 0.3174], ["Mg", 0.9779, 0.6608, 0.6257], ["O", 0.9318, 0.7763, 0.8957], ["O", 0.876, 0.9798, 0.6238], ["O", 0.5765, 0.9979, 0.6563], ["Mg", 0.0577, 0.7701, 0.8358], ["O", 0.739, 0.9641, 0.3283], ["O", 0.5315, 0.6661, 0.3461], ["O", 0.7193, 0.1078, 0.4156], ["Mg", 0.2353, 0.5939, 0.7855], ["O", 0.9779, 0.0696, 0.3497], ["H", 0.8324, 0.21, 0.2529], ["H", 0.4777, 0.5824, 0.2366], ["H", 0.6994, 0.3512, 0.2086], ["H", 0.1064, 0.202, 0.2213], ["H", 0.2074, 0.6957, 0.9023], ["H", 0.1473, 0.0383, 0.8345], ["H", 0.0696, 0.6702, 0.9305], ["H", 0.1939, 0.0326, 0.8917]]}, "definitions": "The barrier for holes is the channel's valence edge less the insulator's, and that for electrons is the insulator's conduction edge less the channel's. By our own rule, the glass's valence edge passes over one filled level for every 20 anions, which in oxides usually puts it 0.2 to 0.7 eV under the highest, and with nitrogen can put it further. Its conduction edge passes over up to as many empty levels that are spread over fewer than ten atoms.", "run_times": ["r²SCAN and HSE06 on the channel in our DFT code, 2 runs (3 to 12 atoms): 22 to 28 s each on 16 vCPUs (AMD EPYC, Intel Xeon).", "melt, quench and vibrations of the glass with PET-MAD, 6 runs (129 atoms): 2,353 to 2,825 s each on 4 vCPUs (AMD EPYC).", "r²SCAN relaxation of the glass in our DFT code, 6 runs (129 atoms): 136 to 597 s each on 16 vCPUs (AMD EPYC, Intel Xeon).", "levels of the glass in our DFT code, once with HSE06 and twice with dielectric-dependent PBE0, 6 runs (129 atoms): 251 to 660 s each on 16 vCPUs (Intel Xeon).", "melt and quench of the film with PET-MAD, 16 runs (156 atoms): 1,926 to 3,214 s each on 4 vCPUs (AMD EPYC).", "relaxation of the sheet on the film with PET-MAD and D3, 16 runs (192 atoms): 480 to 947 s each on 4 vCPUs (AMD EPYC, Intel Xeon).", "r²SCAN+rVV10 relaxation of the stack in our DFT code, 16 runs (192 atoms): 54 to 220 s each on 16 vCPUs (AMD EPYC, Intel Xeon)."]}